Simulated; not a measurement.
{"property": "hyperfine couplings of a paramagnetic defect, as ESR and ENDOR would see them", "host": "germanium", "formula": "Ge", "defect": "Pd on a site of Ge", "symbol": "Pd_Ge", "charge": 1, "spin_S": "1/2", "method": "HSE06 in the plane-wave PAW program VASP 6.6.1 (a patched build), in a supercell at a fixed spin. The starting structure and the spin came from an earlier search over sites, shapes and spins, in r²SCAN and HSE06 in our DFT code.", "no_result": "Its calculation didn't finish. So it has no couplings here, which says nothing of the real defect's.", "run_times": ["an HSE06 relaxation and hyperfine couplings in VASP, with no result as it passed its time limit: 60,004 s on 32 vCPUs (AMD EPYC)."]}